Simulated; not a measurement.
{"formula": "Ca2MgWO6", "space_group": "P2_1/c", "property": "point defect", "of": {"defect": "Mg on Ca's site"}, "method": {"name": "HSE06 supercell at one k-point, with the atoms held where r²SCAN left them after a search in PBEsol, and corrected for its size", "program": "VASP 6.6.1, with our DFT code for the band gap and the permittivities, and pydefect 0.10.1 for the correction", "known_error": "This sort of defect wasn't checked systematically, but donors' levels deeper than 0.1 eV were 0.3 eV from measured ones on average, and anion vacancies' 0.5 eV."}, "notes": ["Charges from +2 to −2 were calculated, in a supercell of 80 atoms whose images lie 10.8 Å apart. There, at one mean-value k-point, away from Γ, VASP relaxed 17 defect structures with PBEsol, and then, with r²SCAN, the best at each charge that the defect held. A relaxation stops, often at its first step in the second functional, once it is predicted to gain under 4 meV more in the first or 8 meV in the second, and that gain is counted. One that runs out of steps may have up to 50 meV left. The size correction (after Kumagai and Oba) uses a static permittivity of 18 to 21 by axis.", "An electron that might trap itself beside it wasn't sought. This Mg has no valence electron left to give once the defect's charge is 0, so at +2 the further holes are on the host's atoms. Only the nearest neighbours are listed, so longer bonds may be left out.", "In such a compound of W, HSE06's gap may be too wide as well as too narrow, and the levels' depths err with it.", "The remaining notes are on the crystal's structure and ground state.", "In a wide-gap oxide of Ti, V, Nb, Ta, Mo or W, the gap in r²SCAN is typically 0 to 15% below the measured edge of absorption, by our tests."], "caution": "Some of these results are doubtful; see the notes after them.", "structure": {"cell": {"a": 5.402, "b": 5.556, "c": 9.396, "beta": 124.95}, "sites": [["Ca", "4e", 0.2362, 0.0509, 0.7478], ["Mg", "2a", 0, 0, 0], ["W", "2d", 0.5, 0, 0.5], ["O", "4e", 0.17, 0.1953, 0.4563], ["O", "4e", 0.2589, 0.7162, 0.4509], ["O", "4e", 0.3483, 0.0276, 0.2595]], "relaxed_in": "r²SCAN", "starting_structure": "a measured one from the Crystallography Open Database"}, "values": {"host_band_gap_eV": 4.85, "stable_charges": null, "transition_levels": [{"charges": "+2/0", "above_valence_band_eV": null, "below_conduction_band_eV": null}]}, "ground_state": {"method": "r²SCAN", "program": "our DFT code", "energy_above_hull_meV_per_atom": 0, "magnetic_order": "none"}, "notes_on_the_results": {"notes": ["VASP then ran HSE06 on four of the defect's structures and on the perfect cell, with the atoms held. Those are the states that were stable in r²SCAN or might become so, and the hybrid hasn't tested any other charge. The valence-band top is the perfect cell's highest level, moved by r²SCAN's step from its k-point to the true top, and the gap of 4.8 eV is HSE06's by our DFT code. These values leave out spin–orbit coupling, which narrows the ground state's gap by 0.08 eV.", "The study in r²SCAN has these doubts. A hole traps itself beside it by 0.98 eV, and in the perfect crystal by 0.85 eV, so the defect hardly binds it, and the energy and levels at a charge of +1 aren't counted. Whether a charge more positive than 0 is stable isn't known, since that turns on an energy that this method can't give. The hybrid ran only on its structures, so a level beside a charge of +1 isn't settled here either.", "A charge of −1 isn't counted, since its last carriers are probably the band's own, which only so small a cell holds near the defect.", "As the Fermi level rises through the gap, the defect's charge seems to go from +2 to 0, then −1. (+2/0) isn't settled, and came out 0.84 eV above the valence-band top and 4.01 eV below the conduction-band bottom. It takes more than one electron at once (negative U), and there the charge +1 lies 0.16 eV higher. (0/−1) isn't settled, and came out 4.84 eV above the valence-band top and 0.01 eV below the conduction-band bottom.", "Counting from the valence-band top, the study from r²SCAN's energies, in the same gap, has (+2/+1) unsettled at 0.38 eV; (+1/0) at 0.98 eV. That study's energy at a charge of +1 isn't plain r²SCAN's, whose self-interaction tends to spread a carrier. The trapped hole's energy is taken from its orbital, as calculated in the same structure without that carrier. Not all of that study's levels are settled.", "At a charge of 0, it has 6 O at 2.07 to 2.79 Å, where Ca had 8 O at 2.33 to 2.73 Å (of which 2 O are now 2.85 Å away). At a charge of −1, with one unpaired electron and 81% of the atoms' spin on three W, it has 6 O at 2.05 to 2.78 Å, where Ca had 8 O at 2.33 to 2.73 Å (of which 2 O are now 2.84 Å away). At a charge of +2, it has 6 O at 2.07 to 2.85 Å, where Ca had 8 O at 2.33 to 2.73 Å (of which 2 O are now 2.66 to 2.99 Å away), and lies 0.5 Å off the site, and one O atom has moved 1.3 Å off its site, and two O have formed a bond of 1.51 Å.", "With self-interaction taken out, the study in r²SCAN traps a hole 0.98 eV from the valence-band top, at a charge of +1. Methods can differ by half an eV or more on such a carrier, even on one structure."]}, "run_times": {"this_property": ["Our DFT code, r²SCAN single point (20 atoms, 36 k-points): 10 s on 4 vCPUs (AMD EPYC).", "Our DFT code, HSE06 single point with band energies (20 atoms, 24 k-points, bands at 4 k-points): 66 s on 16 vCPUs (AMD EPYC).", "Our DFT code, r²SCAN single point with band energies (20 atoms, 90 k-points, bands at 4 k-points): 12 s on 4 vCPUs (AMD EPYC).", "Our DFT code, r²SCAN DFPT Γ-point phonons, permittivity and Born charges with their ground state (20 atoms, 36 k-points, further k-points of its own for the field's response): 56 s on 16 vCPUs (AMD EPYC).", "pydefect, finite-size charge corrections, 26 runs: 2 to 6 s each on 4 vCPUs, summing to 76 s.", "Its runs, timed or not, include those on the perfect crystal, and the semilocal search for the defect's structures."]}}